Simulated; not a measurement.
{"title": "an adsorbed IrCl₃ taking Cl from the terrace, and leaving as IrCl₄, on Ir(111) with 6 Cl on the cell's terrace", "sort": "a metal adatom's uptake of a ligand, and its desorption", "process": "chemical etching, by neutral molecules or atoms in a vacuum, with no ions, light or solvent", "equation": "*IrCl₃ + *Cl → IrCl₄(g)", "notation": "A star marks an atom or group that is bound to the metal, and (g) one molecule in the gas. The adatom is written with every ligand that touches it, whether or not that also touches the terrace.", "surface": "Ir(111), with one Ir adatom as *IrCl₃, and 6 further Cl on the terrace in each cell (5.9 per nm²). A learned potential relaxed 240 arrangements, and DFT 3 of the lowest that have just those ligands on the adatom, a further Cl near it and a whole terrace. The lowest that kept those ligands and the terrace in DFT is used, and another form may be lower.", "series": [{"series": "A metal's adatom takes a ligand from the terrace and desorbs (the element that it takes: Cl; the atoms of that element that it already has: 3; its other ligands, which are O atoms: 0; the atoms of that element on the cell's terrace: 6)", "what_changes": "the metal and its face", "here": "Ir on Ir(111)"}, {"series": "A metal's adatom takes a ligand from the terrace and desorbs (the metal and its face: Ir on Ir(111); the element that it takes: Cl; its other ligands, which are O atoms: 0; the atoms of that element on the cell's terrace: 6)", "what_changes": "the atoms of that element that it already has", "here": 3}, {"series": "A metal's adatom takes a ligand from the terrace and desorbs (the metal and its face: Ir on Ir(111); the element that it takes: Cl; the atoms of that element that it already has: 3; its other ligands, which are O atoms: 0)", "what_changes": "the atoms of that element on the cell's terrace", "here": 6}], "method": {"slab": "The slab was cut from the bulk crystal, with 4 atomic layers. The lowest 2 are held at the bulk's places. For this record DFT relaxed all but the 32 held atoms of the slab's 74 (Ir₆₅Cl₉), in a periodic cell of 10.84 by 10.84 Å at 120° (1.02 nm²) that is 25 Å high.", "dft": "Plane-wave PAW DFT, with a cutoff of 570 eV (around which the plane waves fade out), a 3×3 mesh of k-points shifted from Γ by 0.5 and 0.5 of a step, Gaussian smearing of 0.2 eV and a dipole correction. Each gas is one molecule in a box, at the same cutoff. Structures were converged on r²SCAN+rVV10's own forces, to 0.03 eV/Å unless a doubt says otherwise, by our optimiser, in which a learned potential only chooses the next point. Each energy is then a single point with a search for lower electronic states, magnetic ones included. The values in rev-vdW-DF2 and RPBE are such single points on r²SCAN+rVV10's structures, and not those methods' own minima or saddles. RPBE has no dispersion term, so can put a state that dispersion binds, as it does a large adsorbed molecule, far too high.", "search": "Paths were searched with the potential PET-MAD (PET-MAD-S 1.6, learned from r²SCAN without spin), with D3(BJ) added. From 8 choices of reacting atoms it relaxed 383 poses with the bonds half made, tried to climb from 19 of them to saddles, and drove the bonds from 40 other starts, and found 44 paths, repeats included. The choices were of these sorts: with Cl pulled along the terrace; with Cl pulled off the terrace. 5 of the lowest paths were then tried in DFT. The record gives the lowest, preferring those without side reactions. Each saddle has a negative curvature in DFT, and was followed down on both sides. A lower path, or another reaction altogether, may exist. Beside those counts, a second search from 54 new starts, with another learned potential, offered DFT two further paths. A further search with the first potential set a terrace's Cl down all around the group, and pulled it in from 8 places where it came to rest. That gave no path, or none that looked clearly better, for DFT to follow. Lastly, a learned potential tried 35 hops, turns and uptakes, in search of a lower route, with any minima that the terrace's symmetry or an exchange of like atoms relates taken as one. That gave none that DFT confirmed as clearly lower.", "zero_point_terms": "They are harmonic, from the vibrations of 8 atoms at and around the reacting bonds, with all the others held.", "warnings": "The optimiser's points go through the program's interface for dynamics, which can warn of a trajectory's energy whenever the search jumps to an unrelated structure. A real change of electronic state at a given structure shows against its single point, and is then listed as a doubt."}, "known_errors": ["This sort of step hasn't been checked against measurements. In a related check of 14 measured bonds of H, O, Cl and I atoms to metals, r²SCAN+rVV10 overbound by a mean 12% (28% in the four with a halogen), where RPBE erred by 5%.", "In 25 such steps whose site and path were searched again, from other seeds and harder, the barrier moved by a mean 0.09 eV (16%). It fell by 0.1 to 0.2 eV in four, and rose by 0.1 to 0.5 eV in six. ", "Energies are electronic ones, extrapolated to no smearing, with no zero-point, thermal or entropy terms and no spin–orbit coupling. They hold for this slab and coverage, and the slab's size wasn't varied for this case.", "The adatom stands for one that a step edge, an ion or earlier etching has supplied, and the cost of making it isn't included. Real metals often etch through a thicker reacted layer, or as dimers and trimers, which weren't calculated.", "In tests on other adsorbates, a slab of six planes bound them more strongly than this one, by a mean 0.11 eV in r²SCAN+rVV10 (5% for CO)."], "doubts": ["The leaving molecule has an open shell, for which semilocal DFT without spin–orbit coupling is less sure. That bears only on the energies to the gas."], "reacting_bonds": {"mechanism_searched": "The adatom binds one more Cl, which may also stay bound to the terrace. The path ends at the adsorbed IrCl₄, if that has a minimum, and the desorption is then given only as an energy.", "bonds_to_form": ["Ir65–Cl70"]}, "outcome": "One saddle was found on the path. The step's largest rise is from the surface before the step to the products apart. At the path's end the new ligand is on 1 terrace atom.", "values": [{"quantity": "barrier", "definition": "The energy of the saddle less that of the surface before the step.", "eV": {"r²SCAN+rVV10": 0.49, "rev-vdW-DF2": 0.49, "RPBE": 0.6}, "agreement": "The slab's 2 methods with dispersion span 0.00 eV, or 0% of r²SCAN+rVV10's value.", "zero_point_term_to_add_eV": {"r²SCAN+rVV10": -0.01}}, {"quantity": "reverse barrier", "definition": "The energy of the saddle less that of the path's end.", "eV": {"r²SCAN+rVV10": 0.05, "rev-vdW-DF2": 0.04, "RPBE": 0.02}, "agreement": "The slab's 2 methods with dispersion span 0.01 eV.", "zero_point_term_to_add_eV": {"r²SCAN+rVV10": -0.01}}, {"quantity": "largest rise", "definition": "Each method's own largest rise from one state to a later one, between the reactants and the products, among the states that it calculated. In r²SCAN+rVV10 it's from the surface before the step to the products apart.", "eV": {"r²SCAN+rVV10": 4.52, "rev-vdW-DF2": 4.2, "RPBE": 1.87}, "agreement": "The slab's 2 methods with dispersion span 0.32 eV, or 7% of r²SCAN+rVV10's value.", "zero_point_term_to_add_eV": {"r²SCAN+rVV10": -0.04}}, {"quantity": "reaction energy", "definition": "The energy of the products apart less that of the surface before the step. It's negative where the step releases energy. The surface after is the lowest of 3 relaxed forms.", "eV": {"r²SCAN+rVV10": 4.52, "rev-vdW-DF2": 4.2, "RPBE": 1.87}, "agreement": "The slab's 2 methods with dispersion agree on the sign, and span 0.32 eV, or 7% of r²SCAN+rVV10's value. RPBE, without dispersion, has the same sign as r²SCAN+rVV10.", "zero_point_term_to_add_eV": {"r²SCAN+rVV10": -0.04}}, {"quantity": "reaction energy before anything leaves", "definition": "The energy of the path's end less that of the surface before the step. The path's end may not be the adsorbed product's lowest form.", "eV": {"r²SCAN+rVV10": 0.45, "rev-vdW-DF2": 0.45, "RPBE": 0.58}, "agreement": "The slab's 2 methods with dispersion agree on the sign, and span 0.00 eV, or 0% of r²SCAN+rVV10's value. RPBE, without dispersion, has the same sign as r²SCAN+rVV10.", "zero_point_term_to_add_eV": {"r²SCAN+rVV10": 0.0}}, {"quantity": "desorption energy of what leaves", "definition": "The energy of the products apart less that of the path's end. It includes the surface's relaxation afterwards, and no barrier to it was searched for. The path's end may not be the adsorbed product's lowest form.", "eV": {"r²SCAN+rVV10": 4.08, "rev-vdW-DF2": 3.75, "RPBE": 1.29}, "agreement": "The slab's 2 methods with dispersion agree on the sign, and span 0.33 eV, or 8% of r²SCAN+rVV10's value. RPBE, without dispersion, has the same sign as r²SCAN+rVV10.", "zero_point_term_to_add_eV": {"r²SCAN+rVV10": -0.04}}, {"quantity": "reaction energy to the lowest adsorbed product found", "definition": "The energy of the lowest adsorbed product of a separate search, to which no path was calculated, less that of the surface before the step. In it the adatom is on 1 terrace atom, and has Cl at 2.31 Å (on 1 terrace atom), Cl at 2.31 Å (on 1 terrace atom), Cl at 2.32 Å (on 1 terrace atom) and Cl at 2.32 Å (on 1 terrace atom).", "eV": {"r²SCAN+rVV10": -0.08, "rev-vdW-DF2": -0.01, "RPBE": 0.3}, "agreement": "The slab's 2 methods with dispersion agree on the sign, and span 0.07 eV. RPBE, without dispersion, has the opposite sign to r²SCAN+rVV10."}, {"quantity": "desorption energy from the lowest adsorbed product found", "definition": "The energy of the products apart less that of this adsorbed product. No barrier to it was searched for.", "eV": {"r²SCAN+rVV10": 4.6, "rev-vdW-DF2": 4.21, "RPBE": 1.57}, "agreement": "The slab's 2 methods with dispersion agree on the sign, and span 0.39 eV, or 8% of r²SCAN+rVV10's value. RPBE, without dispersion, has the same sign as r²SCAN+rVV10."}], "rate_constants": {"about": "log₁₀ of rates in s⁻¹ over one saddle at one site, by harmonic transition-state theory. Each takes its method's energies, and r²SCAN+rVV10's quantum vibrations of the atoms that the zero-point terms cover, with those under 50 cm⁻¹ raised to that. The spread is that of the methods with dispersion. It isn't the whole error, since tunnelling, other paths, anharmonic motion and the other atoms' entropy are left out. None is given where a barrier is too low for the theory, or from a molecule that the method binds by under 3kT. They haven't been checked against measurements, and aren't rates of growth or etching.", "tables": [{"of": "From the surface before the step over the saddle. The products lie above this saddle, so the whole step can be far slower.", "rates": [{"celsius": 25, "log10_per_second": {"r²SCAN+rVV10": 4.3, "rev-vdW-DF2": 4.4, "RPBE": 2.6}, "spread_in_decades": 0.1}, {"celsius": 250, "log10_per_second": {"r²SCAN+rVV10": 7.9, "rev-vdW-DF2": 8.0, "RPBE": 6.9}, "spread_in_decades": 0.1}, {"celsius": 600, "log10_per_second": {"r²SCAN+rVV10": 9.8, "rev-vdW-DF2": 9.8, "RPBE": 9.2}, "spread_in_decades": 0.0}]}]}, "notes": ["In the surface after the step the other adsorbed Cl atoms are in the lowest arrangement that was relaxed for this record, so the energies to the gas include their rearranging."], "states": {"about": "All of these are r²SCAN+rVV10's, unless a key names another method. An atom's number is its place in the cell, and a bonded neighbour is any atom within about 1.3 times the sum of the covalent radii, which at a saddle can be a mere contact. Energies count from the surface before the step, with any arriving gas far away. An imaginary wavenumber is from DFT's curvature along a direction that the optimiser's model gave, so its size is a lower limit. Atoms' moments are Hirshfeld's. Where a molecule has no bound empty level, its LUMO is a state of its box. A d band's centre is taken from 10 eV below the Fermi level to 5 eV above. The dipole is the whole cell's, and is positive where its positive end is on top.", "in_order": [{"state": "the surface before the step", "is": "a minimum", "energy_eV": 0.0, "lengths_Å": {"Ir65–Cl70": 3.91}, "bonded_neighbours_Å": {"Ir65": "Cl66 2.25, Cl67 2.32, Cl68 2.32, Ir52 2.56, Ir56 2.57, Ir53 2.83", "Cl70": "Ir60 2.32"}, "bader_charges_e": {"Ir65": 0.59, "Cl70": -0.41}, "work_function_eV": 6.16, "d_band_centres_from_the_fermi_level_eV": {"Ir65": -2.03}, "dipole_e_Å": -0.29}, {"state": "the path's start", "is": "a minimum", "energy_eV": 0.0, "lengths_Å": {"Ir65–Cl70": 3.91}}, {"state": "the saddle", "is": "a saddle", "energy_eV": 0.49, "lengths_Å": {"Ir65–Cl70": 2.66}, "imaginary_wavenumber_per_cm": 99, "bonded_neighbours_Å": {"Ir65": "Cl66 2.25, Cl68 2.29, Cl67 2.33, Cl70 2.66, Ir52 2.53, Ir56 2.76", "Cl70": "Ir56 2.35, Ir65 2.66, Ir60 2.78"}, "bader_charges_e": {"Ir65": 0.71, "Cl70": -0.36}, "moments_muB": {"cell": 0.55, "Ir65": 0.29, "Cl70": 0.03}, "work_function_eV": 5.94, "dipole_e_Å": -0.17, "other_bonds_since_the_reactants": "Ir56–Cl70 formed"}, {"state": "the path's end", "is": "a minimum", "energy_eV": 0.45, "lengths_Å": {"Ir65–Cl70": 2.37}, "bonded_neighbours_Å": {"Ir65": "Cl66 2.24, Cl68 2.29, Cl67 2.34, Cl70 2.37, Ir52 2.60, Ir56 2.81", "Cl70": "Ir65 2.37, Ir56 2.39"}, "bader_charges_e": {"Ir65": 0.76, "Cl70": -0.35}, "work_function_eV": 5.79, "dipole_e_Å": -0.08, "other_bonds_since_the_reactants": "Ir56–Cl70 formed, and Ir60–Cl70 parted"}, {"state": "the surface after the step", "is": "a minimum", "work_function_eV": 5.22, "dipole_e_Å": 0.24}, {"state": "the leaving gas", "is": "a molecule of IrCl₄", "lengths_Å": {"Ir65–Cl70": 2.22}, "bonded_neighbours_Å": {"Ir65": "Cl70 2.22, Cl67 2.22, Cl66 2.22, Cl68 2.22", "Cl70": "Ir65 2.22"}, "bader_charges_e": {"Ir65": 1.22, "Cl70": -0.3}, "moments_muB": {"molecule": 3.0, "Ir65": 1.73, "Cl66": 0.32, "Cl67": 0.32, "Cl68": 0.32}, "homo_lumo_gap_eV": {"r²SCAN+rVV10": 1.35}}]}, "structures": {"about": "Positions in Å of the reacting groups and the atoms that hold them, with the vacuum along +z. The minima and saddles are r²SCAN+rVV10's. The slab is periodic in its plane, so two bonded atoms may be printed a cell apart.", "the path's start": "Ir51 2.71 1.57 12.60; Ir52 1.35 3.91 12.60; Ir53 2.69 6.27 12.68; Ir56 4.07 3.92 12.59; Ir60 6.75 3.92 12.62; Ir65 2.71 4.31 14.74; Cl66 2.67 4.16 16.98; Cl67 2.46 6.60 15.02; Cl68 2.90 2.00 14.89; Cl70 6.60 4.04 14.93", "the saddle": "Ir51 2.71 1.54 12.62; Ir52 1.38 3.92 12.63; Ir53 2.70 6.30 12.60; Ir56 4.07 3.92 12.68; Ir60 6.76 3.92 12.56; Ir65 2.46 4.02 14.92; Cl66 1.15 4.04 16.75; Cl67 2.47 6.35 14.96; Cl68 2.66 1.74 14.97; Cl70 5.11 4.00 14.79", "the path's end": "Ir51 2.70 1.55 12.63; Ir52 1.37 3.93 12.63; Ir53 2.69 6.30 12.60; Ir56 4.07 3.93 12.68; Ir60 6.77 3.92 12.53; Ir65 2.46 4.02 14.98; Cl66 0.83 4.06 16.51; Cl67 2.46 6.36 14.97; Cl68 2.62 1.73 14.99; Cl70 4.83 4.04 14.95"}, "run_times": ["search for an adatom's site with the learned potential PET-MAD and D3(BJ), 2 runs (74 atoms): 927 to 943 s each on 16 vCPUs (AMD EPYC).", "r²SCAN+rVV10 relaxation, with the learned potential PET-MAD choosing the steps, 10 runs (69 to 74 atoms): 150 to 441 s each on 16 vCPUs (AMD EPYC, Intel Xeon).", "r²SCAN+rVV10 single point, with a search for lower electronic states, 13 runs (69 to 74 atoms): 902 to 1,904 s each on 16 vCPUs (AMD EPYC, Intel Xeon).", "r²SCAN+rVV10 relaxations of a molecule in the DFT code, from several shapes and spins (5 atoms): 1,867 s on 8 vCPUs (AMD EPYC).", "starts for a second search with the learned potential PET-MAD and D3(BJ), 2 runs (74 atoms): 204 to 505 s each on 8 vCPUs (AMD EPYC).", "searches for saddles and their ends with a learned potential, and not DFT, 7 runs (74 atoms): 7 to 79 s each on one shared H100.", "single points on a second search's paths with the learned potential PET-MAD and D3(BJ), 2 runs (74 atoms): 81 to 108 s each on 4 vCPUs (AMD EPYC).", "search for the step's paths with the learned potential PET-MAD and D3(BJ), 2 runs (74 atoms): 2,621 to 3,051 s each on 16 vCPUs (AMD EPYC).", "r²SCAN+rVV10 search for saddles and their ends in the DFT code, with the learned potential PET-MAD choosing the steps (74 atoms): 1,916 s on 16 vCPUs (AMD EPYC).", "relaxations with the learned potential PET-MAD and D3(BJ) (69 atoms): 321 s on 8 vCPUs (AMD EPYC).", "r²SCAN+rVV10 relaxation of a molecule in the DFT code, with the learned potential PET-MAD choosing the steps, 2 runs (5 atoms): 54 to 124 s each on 8 vCPUs (AMD EPYC).", "r²SCAN+rVV10 single point of a molecule in the DFT code, with a search for lower electronic states, 2 runs (5 atoms): 49 to 106 s each on 8 vCPUs (AMD EPYC).", "rev-vdW-DF2 single point of a molecule in the DFT code, with a search for lower electronic states (5 atoms): 65 s on 8 vCPUs (AMD EPYC).", "RPBE single point of a molecule in the DFT code, with a search for lower electronic states (5 atoms): 31 s on 8 vCPUs (AMD EPYC).", "rev-vdW-DF2 single point, with a search for lower electronic states, 2 runs (74 atoms): 377 to 713 s each on 16 vCPUs (AMD EPYC, Intel Xeon).", "RPBE single point, with a search for lower electronic states, 2 runs (74 atoms): 447 to 651 s each on 16 vCPUs (Intel Xeon).", "rev-vdW-DF2 single points on 3 structures in the DFT code, with a search for lower electronic states (74 atoms): 502 s on 32 vCPUs (AMD EPYC).", "RPBE single points on 3 structures in the DFT code, with a search for lower electronic states (74 atoms): 1,828 s on 32 vCPUs (Intel Xeon).", "r²SCAN+rVV10 force constants by finite differences in the DFT code, 4 runs (69 to 74 atoms): 905 to 1,609 s each on 16 vCPUs (AMD EPYC).", "r²SCAN+rVV10 force constants by finite differences in the DFT code (5 atoms): 296 s on 8 vCPUs (AMD EPYC).", "search for paths from an adatom's other sides with the learned potential PET-MAD and D3(BJ) (74 atoms): 2,509 s on 16 vCPUs (AMD EPYC).", "relaxations with a learned potential, and not DFT (74 atoms): 1 s on one shared H100.", "r²SCAN+rVV10 rough relaxation of a proposed saddle across its mode in the DFT code, with the learned potential PET-MAD choosing the steps (74 atoms): 195 s on 16 vCPUs (AMD EPYC 9755)."]}